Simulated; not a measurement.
{"formula": "SrAu3Ga", "space_group": "P6_3/mmc", "property": "optical response and colour of a metal", "method": {"name": "r²SCAN", "program": "dft", "known_error": "In our tests on 21 metals, its reflectance near 633 nm missed the measured one by 4 percentage points in the median, but by 19 to 28 in copper, TiN and AuAl₂, and in an earlier test by 38 in VN."}, "notes": ["The spectrum is that of independent particles, without local fields or spin–orbit coupling. The free electrons' damping isn't calculated, but taken as 0.1 eV. The transitions between bands are smeared by 0.1 eV, and their lifetimes, which would smooth peaks and dips, are left out.", "A reflectance is a flat surface's at normal incidence, and the colour is that of its mirror reflection in daylight. They and ε are means over polarisations. The film is free-standing and has that mean ε, and the sunlight is AM1.5G. The sphere is far smaller than the wavelength, and a value for a range is a mean over photon energy. The dip is the lowest clear local minimum from 390 to 750 nm, and its place is only rough.", "r²SCAN puts the filled d bands of Au too high, so any transitions from them begin too low, in a true metal by some tenths of an eV.", "The lowest plasmon is taken as the first energy at which ε₁ rises through zero with an ε₂ under 2, or under 5 if that zero is sharp. The strongest peak of energy loss can lie far higher. Over 8 eV ε₁ often grazes zero, so the plasmon can be many eV wide, and another zero could have counted. Its energy hasn't been tested against measurement."], "caution": "The crystal's structure or ground state is in some doubt; see the notes after the results.", "structure": {"cell": {"a": 6.611, "c": 5.815}, "sites": [["Sr", "2c", "1/3", "2/3", 0.25], ["Au", "6h", 0.8078, 0.6156, 0.25], ["Ga", "2a", 0, 0, 0]], "relaxed_in": "r²SCAN", "starting_structure": "a calculated one from the Alexandria database"}, "values": {"unscreened_plasma_energy_of_free_electrons_eV": 4.65, "polarisation_of_plasmon_and_onset": "none, as they are those of the mean ε", "lowest_plasmon_eV": 10.99, "interband_onset_eV": null, "reflectance_percent": {"450 nm": 64, "550 nm": 61, "633 nm": 58, "650 nm": 61}, "permittivity_at_633_nm": {"ε1": -5.3, "ε2": 15}, "dip_in_reflectance": {"wavelength_nm": 620, "reflectance_percent": 56}, "interband_ε2": {"0.5 eV": 51, "0.75 eV": 30, "1 eV": 46, "1.25 eV": 37, "1.5 eV": 29, "2 eV": 15, "3 eV": 7.6, "5 eV": 4.4}, "plasmonic_quality_−ε1/ε2_at_633_nm": 0.36, "colour_CIELAB": {"L*": 82, "a*": -1, "b*": -3, "C*": 3}, "sunlight_absorbed_by_an_opaque_piece_percent": 34, "daylight_through_a_10_nm_film_percent": 24, "width_of_hyperbolic_range_eV": 0.0, "absorption_of_a_small_sphere_in_water_um2_per_um3": {"400 to 700 nm": 20, "700 to 1350 nm": 4.2}, "mean_interband_ε2_from_800_to_2500_nm": 37}, "ground_state": {"method": "r²SCAN", "program": "dft", "energy_above_hull_meV_per_atom": 33, "magnetic_order": "none"}, "notes_on_the_results": {"notes": ["The free electrons' plasma energy is 4.65 eV (4.7 across c and 4.6 along c). The mean ε₁ first rises through zero at 6.85 eV, but with an ε₂ of 3.2 that is too damped to count as a plasmon. With such a loss a zero counts only if its width is under a fifth of its energy, and this one's width is more than that energy. The lowest zero that is sharp, or has little loss, is the plasmon at 10.99 eV.", "Up to 8 eV, the mean ε₂ of the transitions between bands has a local peak of 46 at 1.0 eV. It is already over 1 at 0.3 eV, the lowest energy that is looked at, so no onset is given. A clear window, in which it stays under 1 just above the plasmon, is looked for only where the plasmon lies under 5 eV.", "At 633 nm, depending on the polarisation, it reflects 55% across c and 62% along c, a contrast of 7 points.", "The absorption of a small sphere of it in water has no strong, clear peak between 0.5 and 5 eV, but rises to 94 μm² per μm³ by 5 eV. The sphere's plasmon needs ε₁ near −3.5 and a small ε₂.", "From 3.82 eV to 4.51 eV, ε₁ is negative for one polarisation and positive for another, and that is the widest of several such stretches. But to count as hyperbolic it has to be larger in size than ε₂ in both, and no such range is 0.05 eV wide. Within that stretch it comes nearest at 4.04 eV, where ε is −2.5 + 4.8i across c and 0.80 + 5.5i along c.", "The remaining notes are on the crystal's structure and ground state.", "Another structure of this formula, one from Alexandria in space group I4mm, lies 10 meV per atom below the crystal."]}, "run_times": {"this_property": ["r²SCAN single point with independent-particle optics (10 atoms, 392 k-points, 154 bands, k·p interpolation between the k-points): 2.2 min on 4 vCPUs (Intel Xeon)."]}}